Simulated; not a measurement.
{"formula": "Rh2SnAs", "space_group": "P2_1/m", "property": "electric field gradients and quadrupole couplings", "method": {"name": "r²SCAN", "program": "dft", "known_error": "In our tests on 74 crystals, 83 quadrupole couplings of various elements lay typically 10% from the measured ones, and within 25% four times in five, though small ones can be far off."}, "notes": ["The gradients are for atoms at rest. Vzz is the tensor's principal value of largest size. A coupling is the size of eQVzz/h, for the isotope's tabulated quadrupole moment Q (Stone, IAEA, INDC(NDS)-0833, 2021). A site's number counts its element's sites in the structure's order.", "Spin–orbit coupling is left out, which can move the gradients at and beside Sn. In our tests it moved some heavy elements' by next to nothing, and Bi's in Bi₂Se₃ by over half."], "caution": "Some of these results are doubtful; see the notes after them.", "structure": {"cell": {"a": 5.66, "b": 3.723, "c": 6.484, "beta": 90.1}, "sites": [["Rh", "2e", 0.002, 0.25, 0.2377], ["Rh", "2e", 0.494, 0.25, 0.3157], ["Sn", "2e", 0.2985, 0.25, 0.9205], ["As", "2e", 0.7933, 0.25, 0.5843]], "relaxed_in": "r²SCAN", "starting_structure": "a calculated one from the Open Quantum Materials Database"}, "values": {"sites": {"Rh1": {"Vzz_1e21_V_per_m2": -5.35, "asymmetry": 0.87}, "Rh2": {"Vzz_1e21_V_per_m2": -2.9, "asymmetry": 0.12}, "Sn": {"Vzz_1e21_V_per_m2": -7.45, "asymmetry": 0.54}, "As": {"Vzz_1e21_V_per_m2": 8.49, "asymmetry": 0.74, "Vzz_axis": "at 82° to its shortest bond (to Rh)", "isotope": "75As", "quadrupole_coupling_size_MHz": 63.8, "highest_NQR_line_MHz": 34.7}}}, "ground_state": {"method": "r²SCAN", "program": "dft", "energy_above_hull_meV_per_atom": 31, "magnetic_order": "none"}, "notes_on_the_results": {"notes": ["By Löwdin's projections, As's p orbital along the axis of Vzz holds 1.06 electrons, and the two across it 1.15 each on average. These counts move charge from anions to cations, so they compare only between sites with like neighbours, and to about 0.03 electron. In our tests an imbalance of under 0.2 electron followed the gradient poorly.", "At Rh1, Rh2 and Sn, a coarser mesh of k-points may change the gradient by up to a quarter, or by 0.04 × 10²¹ V/m² where it is small.", "Where the asymmetry is near 1, Vzz's sign and axis say little.", "The remaining notes are on the crystal's structure and ground state.", "The crystal lies 31 meV per atom above another structure of this formula, one from Alexandria in space group P2_1/c."]}, "run_times": {"this_property": ["r²SCAN single point with electric field gradients, 2 runs (8 atoms): 12 s (1,320 k-points) and 35 s (2,880 k-points) on 16 vCPUs (AMD EPYC).", "r²SCAN single point (8 atoms, 660 k-points): 15 s on 16 vCPUs (AMD EPYC).", "Together these used 17 vCPU-minutes."]}}